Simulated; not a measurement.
{"guest": "Mo", "face": "MnP-type RhSi(011)", "about": "Mo in place of Si, from the face inwards. That bears on whether it gathers at the face of a growing film of RhSi, or is buried in it. The face was cut from the crystal with a = 5.57, b = 3.11, c = 6.39 Å, with Si outermost.", "method": "Plane-wave PAW DFT in VASP 6.6.1, with its usual datasets at 450 eV. rev-vdW-DF2 made the structures, from the proposals of the learned potential PET-MAD. RPBE, BEEF-vdW and r²SCAN+rVV10 are single points on those, with all lengths scaled to each one's own lattice. The face is an ideal one, in a small cell with no other defect, and energies are electronic unless they say otherwise. The slab is Rh32Si32, 9.8 Å thick with its lowest 20 atoms held, in a cell of 0.79 nm² by 23.6 Å. Its k-mesh is 3×3 for structures and 4×4 shifted for energies, which are extrapolated from a Gaussian smearing of 0.2 eV, and have a dipole correction. The slab's runs have no spin, and each state was tested for a magnet from one start in rev-vdW-DF2. Against rev-vdW-DF2's, lengths are +0.8% in RPBE, +0.5% in BEEF-vdW, -0.5% in r²SCAN+rVV10. The guest is counted from solid Mo, and the atom that it replaces from solid Si, which needn't be in equilibrium with this compound.", "search": "One Si atom was replaced in each of 4 of its planes. At each site, PET-MAD relaxed 32 starts up to 1.5 Å off the site, and DFT the lowest one or two that stayed within 2.4 Å of it and left the other atoms on theirs. Any structure in which whole planes of the film had slid was set aside, even if lower, since these values are for the unfaulted film. The guest may be lower between the atoms, on top of the face, or where a neighbour has filled the site, none of which is sought here, and nor is any barrier.", "known_errors": ["Our check against measurements, mostly quoted ones, had only lone atoms in pure metals, with no halogen and only two on a lattice site. It added the interstitials' zero-point energies. For the deepest H's energy against the enthalpy of solution in the bulk, in 14 cases (H), rev-vdW-DF2 was off by a mean 0.11 eV (24% of their mean size), and by 21% in the changes between them, which met our mark. The first figure is 42% in RPBE, 52% in BEEF-vdW and 23% in r²SCAN+rVV10. For the face's state against the deepest, beside the enthalpy of segregation, in 15 cases (C, S, Si and H), rev-vdW-DF2 was off by a mean 0.29 eV (23% of their mean size), and by 56% in the changes between them, which missed our mark. The first figure is 25% in RPBE, 25% in BEEF-vdW and 30% in r²SCAN+rVV10. Those on a lattice site were off by 0.70 eV (50%) and 0.75 eV (79%), against measurements that we had marked beforehand as weak.", "In random samples, the differences between a case's states and tops moved by a mean 0.01 eV (1% of their mean size) and at most 0.10 eV, in 174 cases, with two more k-points each way in rev-vdW-DF2. Lone atoms' formation energies then moved by a mean 0.01 eV (1% of their mean size) and at most 0.14 eV, in 171 cases. The Bader charges' grid wasn't tested.", "Our DFT code, a second code with its own datasets, differed on the energies between states and tops by a mean 0.02 eV (1% of their mean size) and at most 0.14 eV, in 122 cases, and in r²SCAN+rVV10 by a mean 0.02 eV (1% of their mean size) and at most 0.15 eV, in 122 cases. It didn't repeat the formation energies.", "On lattice sites, a larger slab moved those differences in rev-vdW-DF2 by a mean 0.11 eV (13% of their mean size) and at most 0.53 eV, in 18 cases, and the formation energies by a mean 0.09 eV (5% of their mean size) and at most 0.59 eV, in 20 cases.", "Between the atoms, a larger slab moved those differences in rev-vdW-DF2 by a mean 0.08 eV (4% of their mean size) and at most 0.37 eV, in 9 cases, and the formation energies by a mean 0.05 eV (4% of their mean size) and at most 0.20 eV, in 9 cases.", "With three times the starts, on the same potential, 1 of 119 states and 1 of 15 tops were new or over 0.05 eV lower."], "sites": [{"site_under_the_outermost_atoms_Å": 0.0, "the_guest_lies": "in the site", "formation_energy_eV": {"rev-vdW-DF2": 3.29, "RPBE": 3.23, "BEEF-vdW": 3.22, "r²SCAN+rVV10": 3.5, "range": "0.28 eV, 8% of their mean size", "signs": "agree"}, "energy_over_that_at_4.2_Å_eV": {"rev-vdW-DF2": -0.01, "RPBE": -0.02, "BEEF-vdW": -0.18, "r²SCAN+rVV10": -0.05, "range": "0.17 eV, of values near zero", "signs": "too near zero to tell"}, "in_rev-vdW-DF2": {"move_off_the_site_Å": 0.47, "height_over_the_clean_face's_outermost_atoms_Å": 0.44, "nearest_neighbours_Å": {"Rh": [2.49, 2.5, 2.55, 2.56], "Si": [2.66]}, "bader_charge_e": 0.65, "largest_move_of_a_film_atom_Å": 0.12, "it_and_its_neighbours_Å": "Mo 0.00 0.00 0.44; Rh -2.19 0.60 -0.57; Rh 1.12 -1.86 -0.79; Rh -0.02 2.27 -0.72; Rh 2.28 0.60 -0.55; Si -1.21 -1.50 -1.38"}}, {"site_under_the_outermost_atoms_Å": 1.4, "the_guest_lies": "in the site", "formation_energy_eV": {"rev-vdW-DF2": 3.09, "RPBE": 3.08, "BEEF-vdW": 3.17, "r²SCAN+rVV10": 3.36, "range": "0.28 eV, 9% of their mean size", "signs": "agree"}, "energy_over_that_at_4.2_Å_eV": {"rev-vdW-DF2": -0.21, "RPBE": -0.17, "BEEF-vdW": -0.23, "r²SCAN+rVV10": -0.19, "range": "0.06 eV, 30% of their mean size", "signs": "agree"}, "in_rev-vdW-DF2": {"move_off_the_site_Å": 0.41, "height_over_the_clean_face's_outermost_atoms_Å": -1.44, "nearest_neighbours_Å": {"Rh": [2.45, 2.45, 2.46, 2.55, 2.56, 2.67], "Si": [2.66, 2.89]}, "bader_charge_e": 0.89, "largest_move_of_a_film_atom_Å": 0.5, "it_and_its_neighbours_Å": "Mo 0.00 0.00 -1.44; Rh 2.15 -0.45 -0.36; Rh 0.72 0.62 -3.70; Rh -1.12 1.97 -0.49; Rh -0.05 -2.30 -0.32; Rh -2.40 -0.56 -0.73; Si 1.16 1.65 0.31; Rh -1.39 -1.27 -3.34; Si -0.18 2.66 -2.53"}}, {"site_under_the_outermost_atoms_Å": 2.6, "the_guest_lies": "in the site", "formation_energy_eV": {"rev-vdW-DF2": 2.81, "RPBE": 2.74, "BEEF-vdW": 2.82, "r²SCAN+rVV10": 2.99, "range": "0.25 eV, 9% of their mean size", "signs": "agree"}, "energy_over_that_at_4.2_Å_eV": {"rev-vdW-DF2": -0.49, "RPBE": -0.52, "BEEF-vdW": -0.58, "r²SCAN+rVV10": -0.57, "range": "0.09 eV, 17% of their mean size", "signs": "agree"}, "in_rev-vdW-DF2": {"move_off_the_site_Å": 0.28, "height_over_the_clean_face's_outermost_atoms_Å": -2.3, "nearest_neighbours_Å": {"Rh": [2.37, 2.46, 2.51, 2.58, 2.59, 2.65], "Si": [2.78, 2.86]}, "bader_charge_e": 0.97, "largest_move_of_a_film_atom_Å": 0.45, "it_and_its_neighbours_Å": "Mo 0.00 0.00 -2.30; Rh 0.35 0.92 -0.15; Rh -1.02 1.96 -3.38; Rh 2.16 -0.59 -3.43; Rh -0.90 -1.60 -0.49; Rh 0.06 -2.42 -3.22; Rh -2.27 -0.56 -3.56; Si 1.27 1.52 -4.26; Si 2.61 0.49 -1.25"}}, {"site_under_the_outermost_atoms_Å": 4.2, "the_guest_lies": "in the site", "formation_energy_eV": {"rev-vdW-DF2": 3.3, "RPBE": 3.25, "BEEF-vdW": 3.4, "r²SCAN+rVV10": 3.55, "range": "0.30 eV, 9% of their mean size", "signs": "agree"}, "in_rev-vdW-DF2": {"move_off_the_site_Å": 0.47, "height_over_the_clean_face's_outermost_atoms_Å": -4.21, "nearest_neighbours_Å": {"Rh": [2.4, 2.44, 2.47, 2.58, 2.63, 2.66], "Si": [2.75, 2.87]}, "bader_charge_e": 0.93, "largest_move_of_a_film_atom_Å": 0.53, "it_and_its_neighbours_Å": "Mo 0.00 0.00 -4.21; Rh -0.39 -0.85 -6.42; Rh 1.04 -1.95 -3.19; Rh -2.17 0.60 -3.20; Rh -0.08 2.45 -3.41; Rh 2.28 0.58 -3.04; Rh 0.93 1.64 -6.10; Si -1.30 -1.50 -2.31; Si -2.62 -0.46 -5.29"}}], "doubts": ["Some of these results are doubtful; see the notes after them."], "notes_on_the_results": {"doubts": ["The state at 0.0 Å is 0.07 eV lower with spin in rev-vdW-DF2, with a moment of 1.2 μB. Every method's energy includes that gain, and the structure wasn't relaxed with it.", "The state at 1.4 Å has a whole plane of the film shifted sideways by 0.3 Å, so its energy may depend on the slab's size.", "The state at 4.2 Å has a whole plane of the film shifted sideways by 0.4 Å, so its energy may depend on the slab's size."]}, "run_times": ["rev-vdW-DF2 single points on a crystal at several volumes in VASP, 3 runs (1 to 8 atoms): 353 to 872 s each on 16 vCPUs (AMD EPYC).", "RPBE single points on a crystal at several volumes in VASP, 3 runs (1 to 8 atoms): 23 to 295 s each on 16 vCPUs (AMD EPYC).", "BEEF-vdW single points on a crystal at several volumes in VASP, 3 runs (1 to 8 atoms): 395 to 846 s each on 16 vCPUs (AMD EPYC).", "r²SCAN+rVV10 single points on a crystal at several volumes in VASP, 3 runs (1 to 8 atoms): 94 to 819 s each on 16 vCPUs (AMD EPYC).", "a search with the learned potential PET-MAD, 5 runs (64 atoms): 43 to 78 s each on 16 vCPUs (AMD EPYC).", "rev-vdW-DF2 relaxation of a slab in VASP, with the learned potential PET-MAD choosing the steps, 6 runs (64 atoms): 896 to 1,336 s each on 16 vCPUs (AMD EPYC, Intel Xeon).", "rev-vdW-DF2 single point on a slab in VASP, with Bader's charges by critic2, 5 runs (64 atoms): 477 to 903 s each on 16 vCPUs (AMD EPYC, Intel Xeon).", "RPBE, BEEF-vdW and r²SCAN+rVV10 single points on a slab in VASP, 5 runs (64 atoms): 2,163 to 3,388 s each on 16 vCPUs (AMD EPYC, Intel Xeon).", "rev-vdW-DF2 test for spin in VASP, 5 runs (64 atoms): 1,332 to 6,746 s each on 16 vCPUs (AMD EPYC, Intel Xeon)."]}